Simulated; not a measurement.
{"formula": "Mg2TaPd3Sb3", "space_group": "Cc", "property": "effective masses", "method": {"name": "r²SCAN without spin–orbit coupling or phonons, as the bare bands' conductivity masses, averaged over each edge's carriers at 300 K", "program": "The DFT code and BoltzTraP2 26.3.1", "known_error": "In our tests against HSE06 with spin–orbit coupling, r²SCAN's mean masses were 8% off for the electrons of 12 semiconductors and 13% off for the holes of nine, which were mostly too light."}, "notes": ["A carrier's mass is the harmonic mean over directions.", "The distance to the next band is the least at one k-point, among the states within 0.1 eV of the edge.", "Coordinates of k are in the reciprocal axes of the conventional cell."], "caution": "The crystal's structure or ground state is in some doubt; see the notes after the results.", "values": {"electron_mass_mₑ": 0.68, "electron_masses_by_direction_mₑ": {"at 7° from the normal to the ab plane": 0.54, "at 7° from a": 0.76, "along b": 0.8}, "electron_density_of_states_mass_mₑ": 2.4, "effective_density_of_conduction_states_at_300_K_per_cm3": 9.2e+19, "conduction_bottom_at": "near k = (0.44, 0, −0.44)", "distance_to_the_next_conduction_band_eV": 0.03, "hole_mass_mₑ": 0.61, "hole_masses_by_direction_mₑ": {"along b": 0.54, "at 3° from c": 0.61, "at 3° from the normal to the bc plane": 0.71}, "hole_density_of_states_mass_mₑ": 0.66, "effective_density_of_valence_states_at_300_K_per_cm3": 1.3e+19, "valence_top_at": "Γ", "distance_to_the_next_valence_band_eV": 0.04}, "structure": {"cell": {"a": 7.692, "b": 13.285, "c": 7.682, "beta": 109.58}, "sites": [["Mg", "4a", 0, 0.0835, 0], ["Mg", "4a", 0.0048, 0.2506, 0.5002], ["Ta", "4a", 0.0048, 0.4165, 0.0011], ["Pd", "4a", 0.3655, 0.4162, 0.1222], ["Pd", "4a", 0.3832, 0.2429, 0.6227], ["Pd", "4a", 0.3877, 0.076, 0.1342], ["Sb", "4a", 0.2469, 0.0834, 0.7545], ["Sb", "4a", 0.2554, 0.2466, 0.2496], ["Sb", "4a", 0.257, 0.4133, 0.7482]], "relaxed_in": "r²SCAN", "starting_structure": "a calculated one from the Open Quantum Materials Database"}, "ground_state": {"method": "r²SCAN", "program": "dft", "energy_above_hull_meV_per_atom": 0, "magnetic_order": "none"}, "notes_on_the_results": {"notes": ["The remaining notes are on the crystal's structure and ground state.", "Without spin–orbit coupling, a narrow gap in r²SCAN of a compound of Sb, Te, Hg or Tl can be too wide as well as too narrow."]}, "run_times": {"this_property": ["r²SCAN single point with band energies, 6 runs (18 atoms, 4×4×4 k-mesh): from 23 s (bands at 52 k-points) to 1.7 min (bands at 320 k-points) on 16 vCPUs (AMD EPYC), summing to 7.0 min.", "r²SCAN single point with band energies (18 atoms, 4×4×4 k-mesh, bands at 1 k-point): 32 s on 4 vCPUs (AMD EPYC).", "BoltzTraP2, band interpolation and Boltzmann transport (18 atoms, 7 bands, 761 irreducible k-points): 25 s on 4 vCPUs (Intel Xeon).", "Together these used 1.9 vCPU-hours."]}}